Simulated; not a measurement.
{"material": "amorphous Sc₀.₉Si₀.₁O₁.₅₅ on SiGe₃", "family": "amorphous insulators on silicon, germanium and other cubic channels", "design": {"channel": "SiGe3", "host": "Sc", "guest": "Si", "share": 0.1, "nitrogen": 0}, "what": "one periodic stack of amorphous Sc₀.₉Si₀.₁O₁.₅₅ and SiGe₃(001), with two interfaces", "formula": "Sc46Ge64O95Si29", "method": "A stack is periodic, with two abrupt interfaces on SiGe₃(001), and has no native oxide, interlayer, hydrogen or fixed charge. The insulator has just enough extra anions to take the electrons of the faces' cut bonds. The channel is an unstrained, ordered cell of eight atoms, and not a random alloy. The insulator was melted and quenched between the faces by the learned potential PET-MAD, with every mass set to 25 u, under restraints that keep the channel whole, its back bonds free of anions, the anions apart and the film unpolarised. Then r²SCAN relaxed it for up to about eight steps at one k-point, with the channel's inner planes held, and lined up the two sides by the potentials at their atoms. The insulator's edges are medians over 6 cells of the glass alone, which PET-MAD quenched and r²SCAN relaxed. They are from PBE0 with 1/ε∞ of exact exchange, in one snapshot of PET-MAD's zero-point and 300 K vibrations. The channel's edges are HSE06's at r²SCAN's lattice, with the valence edge raised as spin–orbit coupling raises r²SCAN's. The code is our DFT code, but for the channel's lattice and spin–orbit shift and the glass's ε∞, which are VASP's.", "check_against_measurements": {"summary": "This method failed its check, against internal photoemission from one group on 12 channels and photoemission from seven groups on silicon. Between channels, a change in the insulator's conduction edge over the channel's valence edge was 0.68 eV off (root mean square), where 0.5 was allowed and predicting no change gives 0.70. A change of insulator was 0.69 eV off for electrons, against 0.64, and 0.87 for holes, against 0.92. Without silica, both were about twice as far off as predicting no change. Against internal photoemission, the conduction edges of insulators other than silica lay 0.5 eV too low on silicon, on average, and 0.5 eV too high on germanium. Barriers for holes were 0.7 eV too high on average, and Al₂O₃'s and HfO₂'s on silicon 0.9 to 2.3 eV too high. Nine of the alloy channels weren't compared, SiGe among them. The channel's gap, which the barrier for electrons subtracts, is unchecked, as are the density, the permittivity and the bonds.", "properties": {}}, "caveats": ["The potential feels no long-range field, and it sets where the ions near the interface end up, and so the interface's dipole. Melting eight pairs again in r²SCAN moved their mean barriers by up to 0.7 eV, and the standard errors leave that out.", "A stack has a gap if r²SCAN gives it over 0.3 eV at its one k-point. The others are averaged in, and the mean is unsound if they are the majority.", "By our own rule, a cell is partly crystallised if its cations' strongest Bragg peak is over half a perfect crystal's. Glassy ones have 0.15 to 0.4 of it, and some lie between.", "The hybrid's gaps of these glasses can miss those of real films by about 2 eV either way. Silica's is 9.9 eV against a measured 8.9 (Afanas'ev and Stesmans, 2000)."], "this_stack": {"electron_barrier_ev": 2.753, "hole_barrier_ev": 2.597, "r2scan_gap_at_one_k_point_ev": 1.108}, "mean_of_all_stacks": {"electron_barrier_ev": 2.644, "hole_barrier_ev": 2.704, "percent_with_a_gap": 80.0}, "partly_crystallised": false, "strongest_bragg_peak_of_the_cations": 0.329, "mean_atom_of_the_channel_faces": {"bonds_to_insulator_anions": 2.0, "bonds_to_insulator_cations": 0.062, "bonds_along_the_face": 0.0, "share_with_under_four_bonds": 0.0}, "largest_force_left_ev_angstrom": 0.18, "quench_ps": 13.8, "structure_from_learned_potential": {"lattice_angstrom": [[11.229, 0.0, 0.0], [0.0, 11.229, 0.0], [0.0, 0.0, 31.814]], "sites_fractional": [["Ge", 0.03, 0.0122, 0.442], ["Ge", 0.2273, 0.2364, 0.4441], ["Ge", 0.0285, 0.5081, 0.4432], ["Ge", 0.2571, 0.7157, 0.4467], ["Ge", 0.5282, 0.0144, 0.4427], ["Ge", 0.7457, 0.2313, 0.4343], ["Ge", 0.5256, 0.516, 0.4315], ["Ge", 0.7341, 0.7352, 0.4529], ["Ge", 0.3751, 0.1224, 0.4012], ["Ge", 0.3797, 0.6272, 0.3918], ["Ge", 0.8853, 0.111, 0.3949], ["Ge", 0.877, 0.6282, 0.404], ["Si", 0.1271, 0.3711, 0.3958], ["Si", 0.1438, 0.8694, 0.4021], ["Si", 0.6378, 0.3742, 0.3922], ["Si", 0.6368, 0.8726, 0.3999], ["Si", 0.2541, 0.9967, 0.3558], ["Si", 0.2498, 0.4966, 0.3529], ["Si", 0.7512, 0.9945, 0.3536], ["Si", 0.7585, 0.5052, 0.3541], ["Ge", 0.0002, 0.2503, 0.3528], ["Ge", 0.005, 0.7536, 0.3575], ["Ge", 0.4986, 0.2504, 0.3544], ["Ge", 0.5075, 0.7589, 0.3531], ["Ge", 0.1264, 0.1236, 0.3088], ["Ge", 0.3736, 0.3764, 0.3088], ["Ge", 0.1264, 0.6236, 0.3088], ["Ge", 0.3736, 0.8764, 0.3088], ["Ge", 0.6264, 0.1236, 0.3088], ["Ge", 0.8736, 0.3764, 0.3088], ["Ge", 0.6264, 0.6236, 0.3088], ["Ge", 0.8736, 0.8764, 0.3088], ["Ge", 0.0014, 0.9986, 0.2637], ["Ge", 0.2486, 0.2514, 0.2637], ["Ge", 0.0014, 0.4986, 0.2637], ["Ge", 0.2486, 0.7514, 0.2637], ["Ge", 0.5014, 0.9986, 0.2637], ["Ge", 0.7486, 0.2514, 0.2637], ["Ge", 0.5014, 0.4986, 0.2637], ["Ge", 0.7486, 0.7514, 0.2637], ["Ge", 0.3736, 0.1236, 0.2196], ["Ge", 0.3736, 0.6236, 0.2196], ["Ge", 0.8736, 0.1236, 0.2196], ["Ge", 0.8736, 0.6236, 0.2196], ["Si", 0.1264, 0.3764, 0.2196], ["Si", 0.1264, 0.8764, 0.2196], ["Si", 0.6264, 0.3764, 0.2196], ["Si", 0.6264, 0.8764, 0.2196], ["Si", 0.2486, 0.9986, 0.1765], ["Si", 0.2486, 0.4986, 0.1765], ["Si", 0.7486, 0.9986, 0.1765], ["Si", 0.7486, 0.4986, 0.1765], ["Ge", 0.0014, 0.2514, 0.1765], ["Ge", 0.0014, 0.7514, 0.1765], ["Ge", 0.5014, 0.2514, 0.1765], ["Ge", 0.5014, 0.7514, 0.1765], ["Ge", 0.1264, 0.1236, 0.1324], ["Ge", 0.3736, 0.3764, 0.1324], ["Ge", 0.1264, 0.6236, 0.1324], ["Ge", 0.3736, 0.8764, 0.1324], ["Ge", 0.6264, 0.1236, 0.1324], ["Ge", 0.8736, 0.3764, 0.1324], ["Ge", 0.6264, 0.6236, 0.1324], ["Ge", 0.8736, 0.8764, 0.1324], ["Ge", 0.0002, 0.0007, 0.0904], ["Ge", 0.2511, 0.2493, 0.0871], ["Ge", 0.0018, 0.4984, 0.0847], ["Ge", 0.2518, 0.7478, 0.0849], ["Ge", 0.5004, 0.9988, 0.085], ["Ge", 0.7459, 0.2567, 0.085], ["Ge", 0.5019, 0.4987, 0.0847], ["Ge", 0.7464, 0.7526, 0.0882], ["Ge", 0.3675, 0.1188, 0.0408], ["Ge", 0.3725, 0.6171, 0.0374], ["Ge", 0.8743, 0.1211, 0.0467], ["Ge", 0.8637, 0.6249, 0.0435], ["Si", 0.1349, 0.3746, 0.042], ["Si", 0.1278, 0.8873, 0.0469], ["Si", 0.6304, 0.3844, 0.0371], ["Si", 0.6291, 0.8754, 0.0421], ["Si", 0.2292, 0.0068, 0.9965], ["Si", 0.2668, 0.4692, 0.9926], ["Si", 0.7665, 0.9917, 0.0019], ["Si", 0.7372, 0.5297, 0.992], ["Ge", 0.0244, 0.2211, 0.0044], ["Ge", 0.9711, 0.7885, 0.0095], ["Ge", 0.479, 0.2654, 0.9986], ["Ge", 0.5206, 0.7377, 0.9961], ["O", 0.0317, 0.3105, 0.7148], ["O", 0.2763, 0.0583, 0.555], ["O", 0.4277, 0.5278, 0.5544], ["O", 0.2908, 0.9189, 0.9637], ["O", 0.123, 0.1279, 0.4634], ["O", 0.7461, 0.7855, 0.664], ["O", 0.1073, 0.8758, 0.8206], ["O", 0.9589, 0.2593, 0.9572], ["O", 0.3488, 0.9212, 0.8723], ["O", 0.3451, 0.5178, 0.6389], ["O", 0.192, 0.0545, 0.6505], ["Sc", 0.5482, 0.9745, 0.5465], ["Sc", 0.0439, 0.1777, 0.9079], ["O", 0.8728, 0.3092, 0.644], ["O", 0.2074, 0.9304, 0.7312], ["Sc", 0.5488, 0.2505, 0.5967], ["O", 0.4895, 0.944, 0.4894], ["Sc", 0.7586, 0.1599, 0.6572], ["O", 0.4096, 0.6207, 0.9176], ["Sc", 0.7228, 0.6313, 0.694], ["O", 0.2806, 0.7208, 0.6969], ["O", 0.4502, 0.6369, 0.7561], ["O", 0.925, 0.3936, 0.5655], ["Sc", 0.3547, 0.8028, 0.9176], ["Si", 0.6264, 0.1278, 0.9267], ["Sc", 0.5712, 0.6071, 0.8985], ["O", 0.6956, 0.2214, 0.8973], ["Sc", 0.37, 0.0089, 0.7447], ["Sc", 0.687, 0.1996, 0.5223], ["O", 0.0206, 0.7508, 0.9595], ["O", 0.1165, 0.3157, 0.7904], ["O", 0.6301, 0.6084, 0.4637], ["Sc", 0.91, 0.7013, 0.7624], ["Sc", 0.5013, 0.544, 0.613], ["O", 0.7735, 0.8818, 0.8969], ["O", 0.3684, 0.2782, 0.6002], ["O", 0.6265, 0.1388, 0.4583], ["O", 0.9758, 0.7196, 0.8787], ["O", 0.3892, 0.4142, 0.857], ["O", 0.3621, 0.3362, 0.7793], ["Sc", 0.8017, 0.3709, 0.9048], ["Sc", 0.8725, 0.9092, 0.6799], ["O", 0.2064, 0.7135, 0.8958], ["O", 0.6078, 0.3943, 0.6371], ["O", 0.722, 0.6632, 0.7616], ["O", 0.9699, 0.0572, 0.5604], ["O", 0.2817, 0.6201, 0.8181], ["Si", 0.637, 0.8873, 0.8853], ["O", 0.8026, 0.4531, 0.8482], ["Si", 0.0022, 0.2614, 0.7629], ["O", 0.8125, 0.5601, 0.6376], ["Sc", 0.3012, 0.5139, 0.5099], ["O", 0.643, 0.2416, 0.7008], ["Sc", 0.7655, 0.4313, 0.5963], ["Sc", 0.569, 0.7409, 0.792], ["O", 0.7122, 0.0233, 0.5337], ["O", 0.9563, 0.9367, 0.4811], ["O", 0.7385, 0.2082, 0.5915], ["Sc", 0.2861, 0.5458, 0.8811], ["O", 0.4199, 0.8594, 0.7805], ["O", 0.7141, 0.0038, 0.6799], ["Sc", 0.0985, 0.6858, 0.8312], ["O", 0.9982, 0.4585, 0.4942], ["Sc", 0.3514, 0.1445, 0.657], ["Sc", 0.5795, 0.5188, 0.5228], ["Sc", 0.3341, 0.209, 0.5418], ["O", 0.7291, 0.453, 0.7106], ["O", 0.0079, 0.1184, 0.7621], ["Sc", 0.5099, 0.2454, 0.754], ["Sc", 0.2918, 0.7414, 0.7643], ["Sc", 0.5681, 0.9391, 0.6539], ["O", 0.0075, 0.6162, 0.5604], ["O", 0.2426, 0.5086, 0.7269], ["O", 0.9247, 0.6005, 0.7131], ["O", 0.7089, 0.0685, 0.964], ["O", 0.6338, 0.6254, 0.9769], ["Sc", 0.7306, 0.7365, 0.6034], ["Sc", 0.0612, 0.9452, 0.7652], ["Sc", 0.4649, 0.0123, 0.8308], ["Sc", 0.7519, 0.4631, 0.7896], ["O", 0.1037, 0.7176, 0.7612], ["O", 0.3696, 0.372, 0.9811], ["Sc", 0.0319, 0.7371, 0.6056], ["Si", 0.0264, 0.4829, 0.5442], ["O", 0.1621, 0.8549, 0.6025], ["Sc", 0.3961, 0.574, 0.6977], ["Sc", 0.2994, 0.2429, 0.832], ["O", 0.3279, 0.6897, 0.4948], ["Sc", 0.194, 0.9948, 0.8571], ["O", 0.2281, 0.2892, 0.6701], ["O", 0.1075, 0.5122, 0.8689], ["O", 0.0831, 0.5107, 0.6515], ["O", 0.5288, 0.1061, 0.6316], ["Sc", 0.8616, 0.9248, 0.5327], ["Si", 0.6184, 0.3805, 0.6896], ["Sc", 0.5579, 0.3302, 0.8613], ["Sc", 0.9298, 0.2156, 0.5846], ["O", 0.168, 0.4497, 0.5553], ["Sc", 0.0674, 0.6209, 0.9202], ["O", 0.2729, 0.3068, 0.4914], ["O", 0.5793, 0.0193, 0.897], ["O", 0.461, 0.186, 0.8505], ["O", 0.6573, 0.587, 0.5761], ["Sc", 0.1147, 0.6328, 0.7016], ["O", 0.5172, 0.1963, 0.9502], ["O", 0.0368, 0.0024, 0.8965], ["O", 0.9569, 0.5852, 0.8054], ["O", 0.4024, 0.9562, 0.6797], ["O", 0.7627, 0.7829, 0.5034], ["O", 0.8687, 0.8993, 0.9841], ["O", 0.5916, 0.8605, 0.5962], ["O", 0.2899, 0.0708, 0.8064], ["O", 0.6235, 0.4412, 0.9051], ["Sc", 0.0698, 0.1883, 0.6653], ["Sc", 0.9267, 0.454, 0.6753], ["Sc", 0.4228, 0.5032, 0.7995], ["O", 0.9265, 0.0762, 0.6568], ["O", 0.8874, 0.3356, 0.7804], ["O", 0.9105, 0.8763, 0.74], ["O", 0.6061, 0.8765, 0.8353], ["O", 0.1339, 0.1105, 0.9805], ["O", 0.6367, 0.3682, 0.5489], ["O", 0.1944, 0.1759, 0.8764], ["O", 0.5503, 0.6126, 0.8341], ["O", 0.8803, 0.8228, 0.5886], ["Sc", 0.9396, 0.8623, 0.9115], ["O", 0.0947, 0.2288, 0.6049], ["Sc", 0.1343, 0.0263, 0.5866], ["O", 0.1639, 0.5846, 0.4578], ["O", 0.5554, 0.6279, 0.666], ["Sc", 0.2166, 0.4049, 0.6208], ["O", 0.5952, 0.3756, 0.7983], ["O", 0.0483, 0.7847, 0.6689], ["Sc", 0.2199, 0.8762, 0.6682], ["O", 0.5114, 0.159, 0.542], ["O", 0.8248, 0.4875, 0.9553], ["O", 0.3667, 0.178, 0.7185], ["O", 0.7991, 0.2773, 0.4832], ["Sc", 0.2357, 0.3376, 0.7331], ["O", 0.5567, 0.7923, 0.9114], ["O", 0.951, 0.2964, 0.8764], ["O", 0.1957, 0.5152, 0.9523], ["O", 0.5189, 0.081, 0.7735], ["O", 0.4569, 0.4581, 0.4771], ["Sc", 0.9874, 0.42, 0.8328], ["O", 0.492, 0.411, 0.7111]]}, "structure_after_r2scan": {"lattice_angstrom": [[11.229, 0.0, 0.0], [0.0, 11.229, 0.0], [0.0, 0.0, 31.814]], "sites_fractional": [["Ge", 0.0211, 0.0117, 0.4412], ["Ge", 0.219, 0.2358, 0.4431], ["Ge", 0.0189, 0.5083, 0.4418], ["Ge", 0.2473, 0.7148, 0.4449], ["Ge", 0.5194, 0.0167, 0.4414], ["Ge", 0.7429, 0.2297, 0.4367], ["Ge", 0.5156, 0.5145, 0.4312], ["Ge", 0.7222, 0.734, 0.4513], ["Ge", 0.3697, 0.1248, 0.4006], ["Ge", 0.3738, 0.6269, 0.3911], ["Ge", 0.8794, 0.1128, 0.3948], ["Ge", 0.8706, 0.6294, 0.404], ["Si", 0.1202, 0.3712, 0.3959], ["Si", 0.1368, 0.871, 0.402], ["Si", 0.6349, 0.3738, 0.3945], ["Si", 0.6295, 0.8741, 0.3998], ["Si", 0.2514, 0.9964, 0.3552], ["Si", 0.2464, 0.4944, 0.3525], ["Si", 0.7486, 0.9937, 0.3532], ["Si", 0.7554, 0.5029, 0.3542], ["Ge", 0.9977, 0.249, 0.3521], ["Ge", 0.0021, 0.7523, 0.3569], ["Ge", 0.4988, 0.2502, 0.3543], ["Ge", 0.5052, 0.7572, 0.3524], ["Ge", 0.1264, 0.1236, 0.3088], ["Ge", 0.3736, 0.3764, 0.3088], ["Ge", 0.1264, 0.6236, 0.3088], ["Ge", 0.3736, 0.8764, 0.3088], ["Ge", 0.6264, 0.1236, 0.3088], ["Ge", 0.8736, 0.3764, 0.3088], ["Ge", 0.6264, 0.6236, 0.3088], ["Ge", 0.8736, 0.8764, 0.3088], ["Ge", 0.0014, 0.9986, 0.2637], ["Ge", 0.2486, 0.2514, 0.2637], ["Ge", 0.0014, 0.4986, 0.2637], ["Ge", 0.2486, 0.7514, 0.2637], ["Ge", 0.5014, 0.9986, 0.2637], ["Ge", 0.7486, 0.2514, 0.2637], ["Ge", 0.5014, 0.4986, 0.2637], ["Ge", 0.7486, 0.7514, 0.2637], ["Ge", 0.3736, 0.1236, 0.2196], ["Ge", 0.3736, 0.6236, 0.2196], ["Ge", 0.8736, 0.1236, 0.2196], ["Ge", 0.8736, 0.6236, 0.2196], ["Si", 0.1264, 0.3764, 0.2196], ["Si", 0.1264, 0.8764, 0.2196], ["Si", 0.6264, 0.3764, 0.2196], ["Si", 0.6264, 0.8764, 0.2196], ["Si", 0.2486, 0.9986, 0.1765], ["Si", 0.2486, 0.4986, 0.1765], ["Si", 0.7486, 0.9986, 0.1765], ["Si", 0.7486, 0.4986, 0.1765], ["Ge", 0.0014, 0.2514, 0.1765], ["Ge", 0.0014, 0.7514, 0.1765], ["Ge", 0.5014, 0.2514, 0.1765], ["Ge", 0.5014, 0.7514, 0.1765], ["Ge", 0.1264, 0.1236, 0.1324], ["Ge", 0.3736, 0.3764, 0.1324], ["Ge", 0.1264, 0.6236, 0.1324], ["Ge", 0.3736, 0.8764, 0.1324], ["Ge", 0.6264, 0.1236, 0.1324], ["Ge", 0.8736, 0.3764, 0.1324], ["Ge", 0.6264, 0.6236, 0.1324], ["Ge", 0.8736, 0.8764, 0.1324], ["Ge", 0.997, 0.0027, 0.0911], ["Ge", 0.2494, 0.2501, 0.0878], ["Ge", 0.9997, 0.4997, 0.0857], ["Ge", 0.2518, 0.7495, 0.0844], ["Ge", 0.4971, 0.0007, 0.0849], ["Ge", 0.7433, 0.2598, 0.0854], ["Ge", 0.5013, 0.5052, 0.082], ["Ge", 0.7433, 0.7535, 0.0875], ["Ge", 0.3625, 0.1199, 0.0404], ["Ge", 0.3695, 0.6257, 0.0318], ["Ge", 0.8733, 0.1257, 0.0472], ["Ge", 0.8636, 0.6258, 0.0429], ["Si", 0.1316, 0.376, 0.0432], ["Si", 0.1238, 0.8882, 0.048], ["Si", 0.6323, 0.3879, 0.035], ["Si", 0.6299, 0.8826, 0.0404], ["Si", 0.2184, 0.0081, 0.9979], ["Si", 0.2585, 0.4691, 0.9927], ["Si", 0.769, 0.9965, 0.002], ["Si", 0.7444, 0.5321, 0.989], ["Ge", 0.0222, 0.2252, 0.0048], ["Ge", 0.9716, 0.7887, 0.0101], ["Ge", 0.4726, 0.2719, 0.0008], ["Ge", 0.5368, 0.741, 0.9901], ["O", 0.0201, 0.284, 0.7184], ["O", 0.2699, 0.0483, 0.5573], ["O", 0.4093, 0.5338, 0.5544], ["O", 0.2709, 0.9137, 0.9652], ["O", 0.1155, 0.1267, 0.4624], ["O", 0.738, 0.7607, 0.6611], ["O", 0.0808, 0.8609, 0.8226], ["O", 0.9517, 0.2642, 0.9584], ["O", 0.3171, 0.9123, 0.8747], ["O", 0.3242, 0.5129, 0.6396], ["O", 0.1681, 0.0465, 0.6503], ["Sc", 0.5117, 0.9777, 0.5466], ["Sc", 0.0157, 0.1683, 0.909], ["O", 0.8867, 0.2775, 0.6444], ["O", 0.184, 0.9161, 0.734], ["Sc", 0.5257, 0.2474, 0.597], ["O", 0.4719, 0.9486, 0.4876], ["Sc", 0.7534, 0.1444, 0.6567], ["O", 0.3876, 0.6209, 0.9154], ["Sc", 0.7023, 0.614, 0.6933], ["O", 0.2561, 0.7111, 0.6981], ["O", 0.4212, 0.6265, 0.7587], ["O", 0.9073, 0.3985, 0.5649], ["Sc", 0.3083, 0.7917, 0.9188], ["Si", 0.6145, 0.1258, 0.9296], ["Sc", 0.5505, 0.5974, 0.8978], ["O", 0.6725, 0.2157, 0.8961], ["Sc", 0.344, 0.0007, 0.7466], ["Sc", 0.6648, 0.1952, 0.5229], ["O", 0.0104, 0.7412, 0.9596], ["O", 0.0935, 0.3013, 0.7943], ["O", 0.6182, 0.6086, 0.4631], ["Sc", 0.8855, 0.6825, 0.7637], ["Sc", 0.479, 0.5428, 0.6139], ["O", 0.741, 0.8541, 0.9069], ["O", 0.3476, 0.2814, 0.5996], ["O", 0.6167, 0.1403, 0.4578], ["O", 0.9421, 0.7012, 0.8827], ["O", 0.3569, 0.4017, 0.859], ["O", 0.3358, 0.3257, 0.7803], ["Sc", 0.7783, 0.3662, 0.9029], ["Sc", 0.8516, 0.8897, 0.6819], ["O", 0.1718, 0.6985, 0.8961], ["O", 0.5832, 0.3911, 0.6364], ["O", 0.696, 0.6427, 0.7629], ["O", 0.95, 0.0526, 0.561], ["O", 0.2496, 0.6102, 0.8198], ["Si", 0.6048, 0.8754, 0.8979], ["O", 0.7761, 0.4424, 0.8467], ["Si", 0.9823, 0.2418, 0.7666], ["O", 0.7927, 0.5277, 0.6407], ["Sc", 0.2855, 0.5162, 0.5093], ["O", 0.6217, 0.225, 0.6953], ["Sc", 0.7411, 0.4289, 0.593], ["Sc", 0.5404, 0.7226, 0.7947], ["O", 0.6834, 0.02, 0.5362], ["O", 0.942, 0.9416, 0.4803], ["O", 0.7234, 0.2139, 0.5926], ["Sc", 0.254, 0.5321, 0.8872], ["O", 0.399, 0.8492, 0.7832], ["O", 0.6911, 0.9869, 0.6724], ["Sc", 0.0731, 0.6751, 0.8357], ["O", 0.9816, 0.4652, 0.4933], ["Sc", 0.3232, 0.1386, 0.6571], ["Sc", 0.5605, 0.5228, 0.5227], ["Sc", 0.3092, 0.2069, 0.543], ["O", 0.7038, 0.4344, 0.7116], ["O", 0.9832, 0.0995, 0.77], ["Sc", 0.4828, 0.2368, 0.7556], ["Sc", 0.2627, 0.7358, 0.7655], ["Sc", 0.5333, 0.9394, 0.6515], ["O", 0.9905, 0.6195, 0.5601], ["O", 0.219, 0.4965, 0.7275], ["O", 0.9043, 0.5807, 0.7145], ["O", 0.7121, 0.0733, 0.9635], ["O", 0.6397, 0.6245, 0.9714], ["Sc", 0.702, 0.7465, 0.6], ["Sc", 0.0326, 0.926, 0.7667], ["Sc", 0.4352, 0.9991, 0.8334], ["Sc", 0.7233, 0.4443, 0.7878], ["O", 0.0772, 0.709, 0.7611], ["O", 0.3632, 0.375, 0.9802], ["Sc", 0.0059, 0.7394, 0.6052], ["Si", 0.0092, 0.4868, 0.5434], ["O", 0.1406, 0.8498, 0.6036], ["Sc", 0.3728, 0.564, 0.6993], ["Sc", 0.2709, 0.2331, 0.8335], ["O", 0.3137, 0.692, 0.4939], ["Sc", 0.163, 0.9866, 0.8579], ["O", 0.2045, 0.2818, 0.6688], ["O", 0.0764, 0.4965, 0.8728], ["O", 0.0624, 0.4973, 0.6528], ["O", 0.4909, 0.0965, 0.627], ["Sc", 0.8396, 0.928, 0.531], ["Si", 0.5944, 0.3654, 0.6883], ["Sc", 0.5288, 0.3187, 0.862], ["Sc", 0.9191, 0.219, 0.5793], ["O", 0.149, 0.4499, 0.5546], ["Sc", 0.0182, 0.593, 0.9237], ["O", 0.2606, 0.305, 0.4911], ["O", 0.5596, 0.0121, 0.9041], ["O", 0.4339, 0.1733, 0.8529], ["O", 0.6408, 0.5867, 0.577], ["Sc", 0.0909, 0.6212, 0.7023], ["O", 0.5085, 0.1936, 0.9538], ["O", 0.0081, 0.9909, 0.8978], ["O", 0.9389, 0.5733, 0.8076], ["O", 0.3734, 0.9507, 0.6811], ["O", 0.7493, 0.7833, 0.5017], ["O", 0.8693, 0.9014, 0.9844], ["O", 0.5581, 0.8561, 0.5953], ["O", 0.2655, 0.0588, 0.8083], ["O", 0.5986, 0.4356, 0.9058], ["Sc", 0.0434, 0.1812, 0.6634], ["Sc", 0.9085, 0.4358, 0.6759], ["Sc", 0.3817, 0.495, 0.8021], ["O", 0.913, 0.0538, 0.6662], ["O", 0.8666, 0.3219, 0.78], ["O", 0.8803, 0.857, 0.7426], ["O", 0.5618, 0.8415, 0.8506], ["O", 0.1246, 0.1109, 0.9806], ["O", 0.6136, 0.3681, 0.5474], ["O", 0.1639, 0.1657, 0.8768], ["O", 0.5216, 0.5909, 0.8348], ["O", 0.8558, 0.8245, 0.5861], ["Sc", 0.9164, 0.8484, 0.9148], ["O", 0.0848, 0.2161, 0.5998], ["Sc", 0.1187, 0.0211, 0.5858], ["O", 0.1554, 0.5825, 0.4559], ["O", 0.5319, 0.6192, 0.6684], ["Sc", 0.197, 0.4006, 0.6203], ["O", 0.5719, 0.354, 0.7991], ["O", 0.0221, 0.7765, 0.6695], ["Sc", 0.194, 0.869, 0.6696], ["O", 0.4878, 0.1625, 0.5413], ["O", 0.8303, 0.498, 0.9496], ["O", 0.3379, 0.1685, 0.7198], ["O", 0.7946, 0.2616, 0.4875], ["Sc", 0.2109, 0.3233, 0.7325], ["O", 0.5246, 0.7952, 0.9337], ["O", 0.9211, 0.2841, 0.8766], ["O", 0.1801, 0.5066, 0.9523], ["O", 0.4924, 0.0713, 0.7757], ["O", 0.4414, 0.4626, 0.4768], ["Sc", 0.9631, 0.4075, 0.8329], ["O", 0.4684, 0.3946, 0.7106]]}, "definitions": "The barrier for holes is the channel's valence edge less the insulator's, and that for electrons is the insulator's conduction edge less the channel's. By our own rule, the glass's valence edge passes over one filled level for every 20 anions, which in oxides usually puts it 0.2 to 0.7 eV under the highest, and with nitrogen can put it further. Its conduction edge passes over up to as many empty levels that are spread over fewer than ten atoms.", "run_times": ["r²SCAN and HSE06 on the channel's crystal in our DFT code (8 atoms): 227 s on 16 vCPUs (AMD EPYC).", "melt, quench and vibrations of the glass with PET-MAD, 6 runs (107 atoms): 1,843 to 2,151 s each on 4 vCPUs (AMD EPYC).", "r²SCAN relaxation of the glass in our DFT code, 6 runs (107 atoms): 164 to 900 s each on 16 vCPUs (AMD EPYC, Intel Xeon).", "levels of the glass in our DFT code, once with HSE06 and twice with dielectric-dependent PBE0, 6 runs (107 atoms): 231 to 603 s each on 16 vCPUs (AMD EPYC, Intel Xeon).", "melt and quench of the insulator on the channel with PET-MAD, 10 runs (234 atoms): 525 to 1,523 s each on 16 vCPUs (AMD EPYC, Intel Xeon).", "r²SCAN relaxation of the stack in our DFT code, 10 runs (234 atoms): 217 to 832 s each on 16 vCPUs (AMD EPYC, Intel Xeon)."]}